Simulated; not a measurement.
{"formula": "Ca2ZnO3", "space_group": "Immm", "property": "Seebeck coefficient against doping and temperature", "of": {"carriers": "holes"}, "method": {"name": "Boltzmann equation at a constant relaxation time, on r²SCAN's bands with spin–orbit coupling", "program": "The DFT code and BoltzTraP2 26.3.1", "known_error": "In our only tests with gaps over 1 eV in r²SCAN, on three oxides and TiCoSb, whose gaps reach 2.2 eV, it fell short of all 14 measured coefficients, typically by a third."}, "notes": ["BoltzTraP2 interpolated the bands from 593 k-points that symmetry leaves distinct, and misses further points near the edges by about 1 meV.", "Each mass is that of one parabolic band with as many holes and the same conductivity or Seebeck coefficient.", "The values without an axis are for grains of all orientations side by side.", "While one sign of carrier conducts, the coefficient depends on how the relaxation time changes with energy, and not on its length. The second set of values has scattering in proportion to the density of states, which in doped crystals missed measurements by more, nearly always falling short, and sometimes had the wrong sign.", "Doping only moves the Fermi level in the static crystal's bands, which is crude at 10²¹ per cm³. Phonon drag and polarons are left out, and whether the crystal can be so doped or so heated isn't calculated.", "The remaining notes are on the crystal's structure and ground state.", "The gap in r²SCAN is typically 20 to 30% too narrow, by our tests."], "caution": "Some of these results are doubtful; see the notes after them.", "structure": {"cell": {"a": 3.251, "b": 4.703, "c": 9.702}, "sites": [["Ca", "4i", 0, 0, 0.3353], ["Zn", "2a", 0, 0, 0], ["O", "2d", 0.5, 0, 0.5], ["O", "4j", 0.5, 0, 0.1529]], "relaxed_in": "r²SCAN", "starting_structure": "a calculated one from the Alexandria database"}, "values": {"net_doping_per_cm3": [1e+18, 1e+19, 1e+20, 1e+21], "seebeck_coefficient_microvolt_per_K": {"300 K": [777, 579, 382, 193], "600 K": [844, 646, 447, 250], "900 K": [874, 676, 477, 279]}, "seebeck_coefficient_with_scattering_by_density_of_states_microvolt_per_K": {"300 K": [702, 504, 310, 146], "600 K": [809, 610, 413, 222], "900 K": [851, 653, 455, 258]}, "seebeck_coefficient_by_axis_microvolt_per_K": {"a": {"300 K": [764, 566, 370, 189], "600 K": [845, 647, 448, 252], "900 K": [876, 678, 480, 281]}, "b": {"300 K": [786, 588, 390, 195], "600 K": [842, 644, 446, 247], "900 K": [870, 672, 474, 275]}, "c": {"300 K": [760, 562, 366, 189], "600 K": [851, 653, 455, 260], "900 K": [890, 692, 494, 296]}}, "conductivity_over_relaxation_time_1e18_per_ohm_m_s": {"300 K": [0.016, 0.16, 1.6, 16], "600 K": [0.013, 0.13, 1.3, 13], "900 K": [0.011, 0.11, 1.1, 11]}, "conductivity_over_relaxation_time_by_axis_1e18_per_ohm_m_s": {"a": {"300 K": [0.013, 0.13, 1.3, 11], "600 K": [0.01, 0.1, 1.0, 9.7], "900 K": [0.0084, 0.084, 0.84, 8.1]}, "b": {"300 K": [0.031, 0.31, 3.1, 30], "600 K": [0.026, 0.26, 2.6, 25], "900 K": [0.021, 0.21, 2.1, 20]}, "c": {"300 K": [0.0055, 0.054, 0.53, 4.7], "600 K": [0.0043, 0.043, 0.43, 4.1], "900 K": [0.0037, 0.037, 0.37, 3.7]}}, "fermi_level_below_the_valence_band_top_eV": {"300 K": [-0.16, -0.1, -0.04, 0.03], "600 K": [-0.39, -0.27, -0.15, -0.03], "900 K": [-0.64, -0.46, -0.28, -0.09]}, "conductivity_mass_in_electron_masses": {"300 K": [1.7, 1.7, 1.7, 1.8], "600 K": [2.1, 2.1, 2.1, 2.2], "900 K": [2.6, 2.6, 2.6, 2.6]}, "seebeck_mass_in_electron_masses": {"300 K": [9.0, 9.0, 9.0, 9.0], "600 K": [7.5, 7.5, 7.5, 7.3], "900 K": [6.3, 6.4, 6.3, 6.2]}, "highest_power_factor_over_relaxation_time_1e10_W_per_m_K2_s": {"300 K": 58, "600 K": 80, "900 K": 83}, "doping_at_that_power_factor_per_cm3": {"300 K": 1e+21, "600 K": 1e+21, "900 K": 1e+21}, "seebeck_coefficient_at_that_power_factor_microvolt_per_K": {"300 K": 193, "600 K": 250, "900 K": 279}, "gap_of_these_bands_eV": 3.46}, "ground_state": {"method": "r²SCAN", "program": "dft", "energy_above_hull_meV_per_atom": 90, "magnetic_order": "none"}, "notes_on_the_results": {"notes": ["The bands have a gap of 3.46 eV, against a gap of 3.46 eV without spin–orbit coupling.", "Within 0.3 eV of their top, the valence bands have maxima at a point near k = (0, 0, 0.5) (2 valleys), at the zone-boundary point k = (0.5, 0.5, 0) (2 valleys), at the zone-boundary point k = (0, 0.5, 0.5) (2 valleys, 0.06 eV lower), at the zone-boundary point k = (0, 0.5, 0.5) (2 valleys, 0.09 eV lower) and further off at other points. Here k is in the reciprocal axes of the conventional cell. Valleys with a barrier of under 15 meV between them count as one.", "The highest power factor is sought among the dopings of 10¹⁷ to 10²¹ per cm³ that give the coefficient the carriers' own sign, and leave the Fermi level within 0.5 eV of the gap. At 300, 600 and 900 K it is still rising at one of those limits.", "The remaining notes are on the crystal's structure and ground state.", "The crystal's relaxation began in space group C2/m with 6 atoms in the primitive cell, and ended within 0.03 Å of the higher symmetry of space group Immm."]}, "run_times": {"this_property": ["r²SCAN+SOC single point with band energies, 3 runs (6 atoms, 128 k-points): from 8 s (bands at 138 k-points) to 17 s (bands at 302 k-points) on 16 vCPUs (AMD EPYC), summing to 37 s.", "BoltzTraP2, band interpolation and Boltzmann transport (6 atoms, 6 bands, 593 irreducible k-points): 10 s on 4 vCPUs (AMD EPYC).", "BoltzTraP2, band interpolation and search for valleys (6 atoms, 6 bands, 593 irreducible k-points): 7 s on 4 vCPUs (AMD EPYC).", "Together these used 11 vCPU-minutes."]}}